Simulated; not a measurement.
{"formula": "WFeRuZn", "space_group": "F-43m", "property": "orbital make-up of the electronic states", "method": {"name": "r²SCAN, with Löwdin's projections of the states", "program": "our DFT code", "known_error": "In our tests on 61 crystals, our DFT code and VASP agreed within 0.05 eV on a centre and 1 point on a share nine times in ten, but another choice of orbitals often changes a share by 10 to 60% of itself, and typically moves a centre by 0.1 eV, or by 0.3 for an early metal's d and 0.7 for a metal's p."}, "notes": ["Our DFT code projects the states on free atoms' orbitals, made orthogonal by Löwdin's method, and our own script averages over energy, so counts and shares are approximate.", "A shell's centre is the mean energy of the middle 80% of its filled states, over all its element's atoms, and its marks are the means around their 10% and 90% points. Its count includes its share of the bonds, so a formally empty shell has one too.", "In our tests against measurement (in arXiv:1505.05245 and arXiv:2007.11150), r²SCAN put the d states of Zn and Cd 1.6 to 3.2 eV too high.", "Energies are from the Fermi level, and states are counted down to −12 eV, or −17 for W 5d and Zn 3d. A shell may have gaps between its marks, so its centre is a mean and needn't be a level. Weight in a distant band can pull a mark far out, and the centre too.", "Densities of states are of both spins, and are converged to about 5%, except beside narrow peaks and in dips. Those at the Fermi level are averaged over about 0.1 eV, so beside a steep edge they take in its tail.", "The rest of the states lies in shells that aren't named, such as most elements' outer s, or in no orbital, as between the atoms. Most metals' empty p shells aren't projected on, so their neighbours' counts and shares take in part of that weight.", "These states are calculated without spin–orbit coupling, which would split W 5d.", "The remaining notes are on the crystal's structure and ground state.", "r²SCAN puts the magnetic metals Cr, Fe and Co too low in energy beside many of their compounds, so one that has been made can seem unstable, most of all where that element is among its competing phases.", "r²SCAN can give a metal moments that are too large, or that the real one lacks, and can choose the wrong order."], "caution": "The crystal's structure or ground state is in some doubt; see the notes after the results.", "values": {"filled_shells": {"W 5d": {"electrons_per_atom": 5.0, "centre_eV": -3.19, "lower_mark_eV": -5.7, "upper_mark_eV": -1.1}, "Fe 3d": {"electrons_per_atom": 6.8, "centre_eV": -2.4, "lower_mark_eV": -4.3, "upper_mark_eV": -0.5}, "Ru 4d": {"electrons_per_atom": 7.5, "centre_eV": -3.04, "lower_mark_eV": -5.5, "upper_mark_eV": -1.0}, "Zn 3d": {"electrons_per_atom": 9.9, "centre_eV": -7.38, "lower_mark_eV": -7.6, "upper_mark_eV": -6.6}}, "states_at_the_fermi_level_per_eV_per_atom": 0.56, "mean_states_per_eV_per_atom_in_ranges_from_the_fermi_level": {"−1.5 to 0 eV": 0.81, "−0.3 to 0 eV": 0.67, "0 to 0.3 eV": 0.57, "0 to 1.5 eV": 0.54}, "shares_at_the_fermi_level_percent": {"Fe 3d": 52, "Ru 4d": 24, "W 5d": 11, "Zn 3d": 1, "the rest": 12}, "states_at_the_fermi_level_per_eV_per_atom_of_its_element": {"W 5d": 0.25, "Fe 3d": 1.18, "Ru 4d": 0.53, "Zn 3d": 0.019}}, "structure": {"cell": {"a": 6.007}, "sites": [["W", "4a", 0, 0, 0], ["Fe", "4c", 0.25, 0.25, 0.25], ["Ru", "4d", 0.75, 0.75, 0.75], ["Zn", "4b", 0.5, 0.5, 0.5]], "relaxed_in": "r²SCAN", "starting_structure": "a calculated one from the Open Quantum Materials Database"}, "ground_state": {"method": "r²SCAN", "program": "our DFT code", "energy_above_hull_meV_per_atom": 150, "magnetic_order": "antiferromagnetic"}, "notes_on_the_results": {"notes": ["Within 1.5 eV of the Fermi level the density of states, per eV and atom and averaged over about 0.1 eV, is highest (1.16) at −1.25 eV. Within 1.5 eV of the Fermi level it is lowest (0.34) at +1.10 eV.", "The remaining notes are on the crystal's structure and ground state.", "In its magnetic order, a distortion strains the crystal by up to 0.6%, which is averaged out in the structure that is given."]}, "run_times": {"this_property": ["Our DFT code, r²SCAN single point with density of states (8 atoms, 384 k-points, 2,816-point k-mesh for the density of states, spin-polarised): 62 s on 16 vCPUs (AMD EPYC)."]}}